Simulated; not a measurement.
{"formula": "V(CO3)2", "space_group": "C2/c", "property": "magnetic ground state among collinear orders", "method": {"name": "r²SCAN+U (U = 1 eV on V)", "program": "dft", "known_error": "On oxides and halides with a U in our tests, it told rightly whether a magnet has a net moment or is an antiferromagnet in 158 of 184, missed measured ordered moments by 0.3 μB on average, and gave an order to 10 of 11 that really have none. Its competing phases and elements may have used any of our builds. Put on one zero, their energies agreed within 0.13 meV per atom in nine of ten, but about one magnetic run in fifty ended in another state."}, "notes": ["The moments are spins alone, and a site's is that within a sphere whose radius is about 0.4 of its atom's shortest bond.", "A label such as O1 counts that element's sites, in the structure's order.", "A U can give moments to a compound with one d electron that really has none, as it does the metal SrVO₃, and VO₂, whose ions really pair."], "caution": "Some of these results are doubtful; see the notes after them.", "values": {"magnetic_order": "ferromagnetic", "kind_of_order_is_decided_in_this_method": false, "net_moment_μB_per_formula_unit": 1.0, "magnetisation_T": 0.1, "site_moments_μB": {"V": 0.82, "O1": -0.04}, "list_of_orders": [{"order": "parallel spins", "energy_meV_per_magnetic_atom": 0}, {"order": "spins opposed in none of the V–V pairs at 4.47 Å, half at 4.58 Å and half at 6.04 Å", "energy_meV_per_magnetic_atom": 0.7}, {"order": "spins opposed in half of the V–V pairs at 4.47 Å, none at 4.58 Å and half at 6.04 Å", "energy_meV_per_magnetic_atom": 0.8}, {"order": "spins opposed in none of the V–V pairs at 4.47 Å, all at 4.58 Å and all at 6.04 Å", "energy_meV_per_magnetic_atom": 1.4}, {"order": "spins opposed in all of the V–V pairs at 4.47 Å, none at 4.58 Å and all at 6.04 Å", "energy_meV_per_magnetic_atom": 1.6}]}, "structure": {"cell": {"a": 8.072, "b": 8.996, "c": 6.406, "beta": 106.87}, "sites": [["V", "4e", 0, 0.1736, 0.25], ["C", "8f", 0.2072, 0.1019, 0.7], ["O", "8f", 0.0865, 0.1709, 0.5496], ["O", "8f", 0.1521, 0.3343, 0.2096], ["O", "8f", 0.1811, 0.0288, 0.2562]], "relaxed_in": "r²SCAN+U (U = 1 eV on V)", "starting_structure": "a calculated one from the Alexandria database"}, "ground_state": {"method": "r²SCAN+U", "program": "dft", "energy_above_hull_meV_per_atom": 77}, "notes_on_the_results": {"notes": ["By their coarse meshes of k-points, the list's energies can be several meV off.", "Another structure of this formula, one from the Materials Project in space group P2_1/c, lies 23 meV per atom below the crystal.", "The magnetic order is undecided, since the lowest states are too close to rank with confidence. One of them has opposed spins and no net moment, and the values are for another.", "This is the lowest state found from 16 collinear starts. The list's distances and energies, per V, are from rougher runs with fewer k-points, on the structure relaxed from parallel spins. With the full k-points, and relaxed only where that promised a gain, the best other state lies 0.8 meV per V higher. The gap depends on the order: in r²SCAN+U and on the same k-points, another state, with opposed spins and no net moment, has a gap that is 0.23 eV wider. In the rougher runs, an opposed order at +1.4 meV per V has a gap in r²SCAN+U that is 0.42 eV wider than parallel spins'. The list leaves out further states, from +1.5 up.", "The electrons with a U may settle in several states, and this is the lowest that a search found in this cell."]}}